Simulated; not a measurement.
{"material": "amorphous SiO₂/largely crystalline HfO₂ with an oxide layer of 75% Ta and 25% V", "family": "dipole layers between amorphous silica and largely crystalline hafnia", "design": {"dopant": "Ta", "codopant": "V", "share": 25}, "added_cations_1e14_per_cm2": {"Ta": 5.44, "V": 1.81}, "method": "Learned potentials made this structure. NEP89 quenched the two films, and PET-MAD relaxed them, and then, with every mass set to 25 u, melted the middle of the stack at 5000 K, held it at 3200 K for 4.5 ps, cooled it to 1400 K in 9 ps and then to 100 K, and relaxed it. r²SCAN at 500 eV (PAW, Γ point, dipole correction) then relaxed it for up to 12 steps, towards 0.12 eV/Å. Atoms tagged 0 stayed where the potentials put them, and those tagged 2 moved as one body. The undoped stacks' and crystalline oxides' values were calculated beforehand in the DFT code, with the same PAW files. A threshold shift is the vacuum step of a blank, which is the same stack with a layer of HfO₂, less this stack's.", "check_against_measurements": "This method missed its check: for six elements, differences between mean shifts were 0.32 V off, where 0.25 was allowed and predicting no change gives 0.44. That supports a large change's direction, and not its size. The other quantities are unchecked. No measured shift was compared for V.", "limits": "There is no silicon channel, gate metal or fixed charge, and the layer was put at the interface by hand. The potentials have no explicit long-range electrostatics. PET-MAD's energies favour large dipoles more than r²SCAN's do, so it probably exaggerates differences between layers. The slab's free faces can set its gap. The melt's height is fixed by an assumed volume for each oxide, which the added thickness mostly repeats.", "note": "This is one small glass. Its step scatters from glass to glass by 0.6 to 1.2 V, depending on the layer, so only the mean of many is a prediction. A state's shares are as the DFT code divides it among the atoms, and another division would give other shares.", "zero_of_the_shifts": "The blank only adds HfO₂ to HfO₂, which should shift nothing, yet its vacuum step lies 0.26 ± 0.05 V from that of the stack with no layer, for an unknown cause. So the zero of these shifts is unsure by about that much, and those from the blank were mostly more negative than the measured ones. This layer's mean shift is negative from the blank and positive from the stack with no layer, so the calculation doesn't show which way it moves a threshold.", "threshold_shift_of_all_cells_V": {"mean": -0.199, "standard_error": 0.051, "cells": 126, "mean_from_the_stack_with_no_layer": 0.058}, "r2SCAN": {"vacuum_step_hafnia_less_silica_eV": -1.182, "slab_gap_eV": 3.195, "highest_filled_state_shares": {"Si": 0.01, "O": 0.95, "Hf": 0.02, "Ta": 0.02, "V": 0.0}, "lowest_empty_state_shares": {"Si": 0.01, "O": 0.29, "Hf": 0.01, "Ta": 0.07, "V": 0.63}, "threshold_shift_V": -0.059, "largest_force_left_eV_per_angstrom": 0.101, "dopants": {"Ta": {"effective_coordination_number": 4.9, "oxygen_bond_angstrom": 1.926, "share_of_its_oxygens_on_Si": 0.33, "share_of_its_oxygens_on_Hf": 0.44}, "V": {"effective_coordination_number": 3.52, "oxygen_bond_angstrom": 1.687, "share_of_its_oxygens_on_Si": 0.25, "share_of_its_oxygens_on_Hf": 0.25}}, "Si_O_Si_bridges": 42, "oxygens_on_one_Si": 12, "O_O_bonds": 0}, "structure_from_the_learned_potentials": {"cell_angstrom": [10.5, 10.5, 30.0], "elements": "Si Si O O O O Si Si O Si Si Si O O Si O O O O O Si Si Si O Si Si O O Si Si O Si O O O O O Si Si O O O O O O O O O O O Si O Si O O O Si O O O Si O O O O O O O O Si Si O O O O O Hf Hf Hf O O O Hf O O O O O Hf O Hf O Hf O O O O Hf O O Hf O Hf Hf Hf O O Hf Hf O Hf O O O O O Hf O O O O O Hf Hf Hf O Hf O Hf O O O O O O Hf O O O O O Hf O Hf Ta O O V O O O Ta O O Ta O O O O O O O V O O Ta Ta O O Ta O O", "tags": "1110111010001000001010101001111100010000111001100100101001011110011001011121111112121222212121211222122211121122221211122121211222111122222211211111111111111111111111111111", "positions_angstrom": [[2.01, 0.271, 12.686], [8.054, 1.141, 9.362], [1.816, 5.707, 9.711], [2.651, 1.291, 7.384], [4.475, 8.509, 13.369], [9.678, 7.585, 11.907], [3.709, 7.572, 12.319], [8.625, 1.405, 6.275], [7.276, 8.326, 15.315], [2.862, 2.906, 7.315], [1.826, 6.92, 8.668], [10.411, 3.842, 6.225], [4.666, 6.24, 12.659], [6.499, 3.457, 7.548], [7.624, 4.631, 7.592], [4.256, 3.054, 6.394], [7.015, 5.874, 6.769], [8.949, 10.359, 5.852], [2.098, 7.234, 12.552], [7.37, 8.236, 5.727], [9.531, 0.722, 11.989], [3.783, 0.12, 7.422], [2.81, 4.5, 10.065], [3.461, 9.398, 6.391], [8.271, 8.433, 11.838], [7.291, 8.768, 8.933], [8.755, 1.414, 7.918], [7.162, 7.796, 12.79], [9.19, 3.726, 12.985], [7.626, 3.98, 10.449], [8.163, 3.787, 14.225], [2.826, 3.343, 12.835], [2.096, 7.242, 5.522], [6.136, 8.044, 8.043], [7.091, 1.838, 5.789], [2.222, 10.187, 14.189], [9.135, 4.276, 7.138], [0.604, 6.722, 6.009], [6.324, 7.329, 6.579], [3.176, 3.6, 8.773], [2.515, 1.786, 12.888], [0.469, 0.088, 12.286], [7.268, 2.452, 9.964], [7.843, 4.937, 9.156], [9.776, 2.42, 5.643], [7.661, 8.155, 10.356], [1.704, 8.363, 9.464], [1.421, 3.504, 6.808], [3.222, 7.095, 7.845], [8.909, 4.02, 11.406], [3.409, 7.758, 6.366], [8.639, 8.682, 7.974], [5.024, 4.859, 11.838], [4.869, 7.239, 5.858], [3.926, 8.0, 10.77], [10.0, 7.893, 5.744], [8.78, 8.806, 6.325], [2.74, 10.135, 11.368], [7.026, 10.352, 9.181], [4.258, 5.08, 10.445], [10.019, 0.277, 17.502], [4.43, 3.616, 12.685], [9.531, 2.103, 12.873], [5.224, 0.85, 7.198], [3.758, 9.966, 8.883], [2.36, 4.086, 14.197], [2.171, 3.836, 11.407], [0.204, 5.249, 5.388], [0.657, 6.54, 7.626], [3.004, 9.167, 10.083], [5.748, 2.313, 6.676], [9.298, 0.955, 10.394], [5.155, 4.55, 16.363], [6.252, 2.219, 20.935], [7.945, 2.29, 24.606], [0.388, 9.954, 18.602], [4.485, 6.205, 17.193], [4.905, 4.057, 20.512], [4.866, 7.423, 20.409], [8.756, 9.799, 17.106], [0.877, 7.373, 19.109], [2.695, 5.795, 24.6], [9.904, 7.71, 20.448], [10.386, 2.293, 24.549], [0.976, 2.331, 20.849], [7.947, 5.789, 24.601], [2.688, 9.294, 24.604], [10.34, 7.546, 22.592], [9.091, 7.542, 24.179], [2.615, 9.494, 17.174], [6.504, 9.29, 23.079], [2.425, 0.54, 19.699], [9.092, 0.539, 24.181], [1.036, 5.656, 21.004], [7.617, 4.037, 22.789], [3.67, 9.127, 20.573], [6.159, 9.223, 20.571], [3.838, 0.541, 24.179], [5.09, 0.54, 22.594], [7.62, 0.538, 22.793], [2.425, 2.516, 19.047], [5.091, 7.539, 22.592], [3.838, 7.543, 24.176], [3.841, 4.042, 24.181], [10.401, 0.548, 20.419], [7.123, 0.868, 18.708], [9.604, 1.463, 18.554], [1.255, 5.795, 23.073], [7.347, 9.293, 18.929], [6.305, 5.803, 20.919], [6.505, 5.789, 23.078], [7.618, 7.541, 22.791], [5.09, 4.04, 22.596], [10.342, 0.541, 22.593], [5.97, 9.639, 17.418], [10.387, 5.794, 24.546], [2.186, 5.728, 19.333], [9.35, 7.174, 16.563], [3.66, 2.449, 20.833], [2.368, 7.545, 22.785], [2.37, 0.544, 22.787], [3.703, 5.794, 20.793], [6.504, 2.287, 23.079], [7.601, 5.669, 19.131], [1.252, 9.295, 23.074], [9.043, 5.837, 20.632], [4.38, 0.58, 20.561], [10.382, 9.295, 24.548], [1.255, 2.293, 23.076], [2.693, 2.294, 24.605], [5.876, 6.838, 18.632], [8.946, 2.202, 20.924], [6.389, 3.886, 19.119], [1.058, 4.06, 18.978], [5.129, 9.29, 24.546], [9.092, 4.038, 24.176], [5.135, 2.29, 24.553], [5.137, 5.794, 24.552], [7.94, 9.29, 24.612], [2.369, 4.043, 22.789], [0.336, 4.203, 16.097], [10.219, 4.057, 20.515], [10.341, 4.039, 22.591], [2.165, 9.025, 19.127], [7.69, 2.434, 19.552], [10.256, 5.033, 13.204], [0.91, 9.247, 20.969], [1.625, 4.968, 15.62], [9.949, 8.275, 14.313], [4.259, 0.833, 15.812], [3.643, 4.19, 18.898], [5.936, 7.436, 14.224], [8.889, 9.634, 20.356], [0.341, 0.442, 16.135], [5.595, 0.94, 17.106], [6.476, 5.682, 14.477], [8.387, 7.579, 19.001], [3.444, 7.343, 18.77], [8.465, 10.006, 12.289], [1.141, 6.5, 14.976], [7.714, 5.17, 17.044], [6.723, 2.322, 16.368], [8.948, 8.45, 15.755], [8.813, 3.943, 19.035], [2.231, 1.904, 17.161], [6.923, 4.217, 15.731], [2.341, 0.369, 16.016], [4.588, 1.388, 18.63], [2.51, 5.57, 17.059], [0.345, 6.853, 13.257], [6.536, 4.604, 11.472], [4.73, 7.398, 15.744]]}, "structure_after_r2SCAN": {"cell_angstrom": [10.5, 10.5, 30.0], "elements": "Si Si O O O O Si Si O Si Si Si O O Si O O O O O Si Si Si O Si Si O O Si Si O Si O O O O O Si Si O O O O O O O O O O O Si O Si O O O Si O O O Si O O O O O O O O Si Si O O O O O Hf Hf Hf O O O Hf O O O O O Hf O Hf O Hf O O O O Hf O O Hf O Hf Hf Hf O O Hf Hf O Hf O O O O O Hf O O O O O Hf Hf Hf O Hf O Hf O O O O O O Hf O O O O O Hf O Hf Ta O O V O O O Ta O O Ta O O O O O O O V O O Ta Ta O O Ta O O", "tags": "1110111010001000001010101001111100010000111001100100101001011110011001011121111112121222212121211222122211121122221211122121211222111122222211211111111111111111111111111111", "positions_angstrom": [[2.092, 0.099, 12.604], [8.083, 1.092, 9.354], [1.855, 5.702, 9.715], [2.651, 1.291, 7.384], [4.619, 8.263, 13.387], [9.764, 7.338, 11.809], [3.818, 7.415, 12.288], [8.625, 1.405, 6.275], [7.418, 7.814, 15.306], [2.862, 2.906, 7.315], [1.826, 6.92, 8.668], [10.411, 3.842, 6.225], [4.725, 6.035, 12.63], [6.499, 3.457, 7.548], [7.624, 4.631, 7.592], [4.256, 3.054, 6.394], [7.015, 5.874, 6.769], [8.949, 10.359, 5.852], [2.211, 7.071, 12.472], [7.37, 8.236, 5.727], [9.641, 0.481, 11.906], [3.783, 0.12, 7.422], [2.841, 4.488, 10.06], [3.461, 9.398, 6.391], [8.36, 8.21, 11.801], [7.291, 8.768, 8.933], [8.755, 1.414, 7.918], [7.279, 7.521, 12.75], [9.341, 3.482, 12.851], [7.694, 3.914, 10.408], [8.283, 3.454, 14.06], [2.9, 3.165, 12.745], [2.096, 7.242, 5.522], [6.136, 8.044, 8.043], [7.091, 1.838, 5.789], [2.375, 9.91, 14.032], [9.135, 4.276, 7.138], [0.604, 6.722, 6.009], [6.324, 7.329, 6.579], [3.176, 3.6, 8.773], [2.475, 1.64, 12.836], [0.583, -0.171, 12.14], [7.303, 2.4, 9.931], [7.843, 4.937, 9.156], [9.776, 2.42, 5.643], [7.688, 8.098, 10.323], [1.742, 8.338, 9.492], [1.421, 3.504, 6.808], [3.222, 7.095, 7.845], [9.019, 3.844, 11.297], [3.409, 7.758, 6.366], [8.639, 8.682, 7.974], [5.097, 4.681, 11.782], [4.869, 7.239, 5.858], [4.021, 7.898, 10.742], [10.0, 7.893, 5.744], [8.78, 8.806, 6.325], [2.918, 10.062, 11.331], [7.026, 10.352, 9.181], [4.322, 5.001, 10.413], [10.256, -0.244, 17.381], [4.506, 3.374, 12.53], [9.727, 1.881, 12.741], [5.224, 0.85, 7.198], [3.758, 9.966, 8.883], [2.523, 3.91, 14.12], [2.216, 3.768, 11.378], [0.204, 5.249, 5.388], [0.657, 6.54, 7.626], [3.099, 9.079, 10.066], [5.748, 2.313, 6.676], [9.324, 0.783, 10.343], [5.244, 4.002, 16.126], [6.504, 1.645, 20.77], [8.206, 1.723, 24.446], [0.624, 9.414, 18.463], [4.694, 5.64, 17.082], [5.159, 3.517, 20.356], [5.102, 6.88, 20.268], [8.974, 9.287, 17.016], [1.115, 6.835, 18.967], [2.956, 5.228, 24.439], [10.149, 7.165, 20.299], [10.647, 1.726, 24.388], [1.231, 1.775, 20.691], [8.208, 5.222, 24.44], [2.949, 8.727, 24.443], [10.601, 6.979, 22.432], [9.352, 6.975, 24.018], [2.829, 8.983, 17.015], [6.765, 8.723, 22.918], [2.689, 0.005, 19.534], [9.353, -0.028, 24.02], [1.273, 5.104, 20.856], [7.878, 3.47, 22.629], [3.92, 8.588, 20.419], [6.416, 8.668, 20.456], [4.099, -0.026, 24.018], [5.351, -0.027, 22.434], [7.88, -0.029, 22.632], [2.69, 1.994, 18.904], [5.352, 6.972, 22.431], [4.099, 6.976, 24.015], [4.102, 3.475, 24.02], [10.649, -0.003, 20.28], [7.388, 0.335, 18.536], [9.85, 0.937, 18.441], [1.516, 5.228, 22.912], [7.581, 8.756, 18.809], [6.562, 5.246, 20.764], [6.766, 5.222, 22.917], [7.879, 6.974, 22.63], [5.351, 3.474, 22.435], [10.603, -0.026, 22.432], [6.174, 9.114, 17.334], [10.648, 5.227, 24.385], [2.421, 5.2, 19.208], [9.544, 6.657, 16.415], [3.911, 1.918, 20.678], [2.629, 6.979, 22.624], [2.631, -0.022, 22.627], [3.952, 5.246, 20.658], [6.765, 1.72, 22.918], [7.839, 5.134, 18.984], [1.513, 8.728, 22.913], [9.298, 5.286, 20.469], [4.624, 0.043, 20.417], [10.643, 8.728, 24.388], [1.516, 1.727, 22.915], [2.954, 1.727, 24.444], [6.098, 6.281, 18.498], [9.19, 1.687, 20.786], [6.639, 3.336, 18.975], [1.312, 3.52, 18.834], [5.39, 8.723, 24.386], [9.353, 3.472, 24.016], [5.396, 1.723, 24.392], [5.398, 5.227, 24.391], [8.201, 8.724, 24.451], [2.63, 3.476, 22.629], [0.439, 3.889, 15.955], [10.46, 3.506, 20.351], [10.602, 3.473, 22.43], [2.415, 8.494, 18.964], [7.953, 1.894, 19.393], [10.393, 4.766, 13.111], [1.166, 8.699, 20.809], [1.718, 4.701, 15.518], [10.046, 7.959, 14.212], [4.506, 0.3, 15.692], [3.91, 3.684, 18.725], [6.042, 7.045, 14.161], [9.136, 9.1, 20.22], [0.564, -0.048, 16.021], [5.847, 0.423, 16.976], [6.54, 5.265, 14.32], [8.62, 7.044, 18.863], [3.68, 6.808, 18.648], [8.592, 9.774, 12.27], [1.256, 6.241, 14.867], [7.812, 4.674, 16.885], [6.938, 1.841, 16.209], [9.095, 7.965, 15.68], [9.059, 3.411, 18.858], [2.477, 1.432, 17.01], [7.033, 3.739, 15.557], [2.571, -0.098, 15.901], [4.832, 0.889, 18.48], [2.672, 5.134, 16.95], [0.464, 6.596, 13.136], [6.626, 4.497, 11.459], [4.87, 6.912, 15.692]]}, "run_times": ["melt and quench of 2 cells with the learned potential PET-MAD, 64 runs (172 atoms): 2,149 to 5,078 s each on 4 vCPUs (AMD EPYC, Intel Xeon).", "r²SCAN relaxation, 128 runs (172 atoms): 144 to 738 s each on 16 vCPUs (AMD EPYC, Intel Xeon).", "HSE06 single point, 4 runs (172 atoms): 580 to 1,245 s each on 16 vCPUs (AMD EPYC, Intel Xeon)."]}